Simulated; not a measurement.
{"formula": "CsNH2", "space_group": "P1", "property": "spin–orbit splittings at the band edges", "method": {"name": "r²SCAN with spin–orbit coupling", "program": "dft", "known_error": "In our tests on 11 semiconductors with no atom heavier than tellurium, r²SCAN's split-off energies were typically 5% under the measured ones (in Carrier and Wei, arXiv:cond-mat/0403409), while its gaps are usually too narrow, and its spin splittings have had only one test against measurement (Sakano et al., arXiv:1205.3005)."}, "notes": ["The bands, and so the gap, were made self-consistent with spin–orbit coupling, with no atom moved.", "Coordinates of k are in the reciprocal axes of the conventional cell.", "The remaining notes are on the crystal's structure and ground state.", "The gap in r²SCAN is typically 20 to 30% too narrow, by our tests."], "caution": "The crystal's structure or ground state is in some doubt; see the notes after the results.", "values": {"r²SCAN_gap_without_the_coupling_eV": 2.34, "r²SCAN_gap_with_the_coupling_eV": 2.34, "valence_top_at": "zone-boundary point k = (0.5, 0, 0.5)", "conduction_bottom_at": "Γ", "valence_spin_splitting_meV": 0, "valence_spin_splitting_coefficient_α_eV_Å": 0.06, "conduction_spin_splitting_meV": 0, "conduction_spin_splitting_coefficient_α_eV_Å": 0.06}, "structure": {"cell": {"a": 4.169, "b": 4.366, "c": 4.597, "alpha": 80.49, "beta": 68.07, "gamma": 77.4}, "sites": [["Cs", "1a", 0, 0, 0], ["N", "1a", 0.5701, 0.3892, 0.6337], ["H", "1a", 0.4358, 0.4841, 0.4837], ["H", "1a", 0.732, 0.5489, 0.5959]], "relaxed_in": "r²SCAN", "starting_structure": "a calculated one from the Open Quantum Materials Database"}, "ground_state": {"method": "r²SCAN", "program": "dft", "energy_above_hull_meV_per_atom": 10, "magnetic_order": "none"}, "notes_on_the_results": {"notes": ["Without the coupling, neither edge is a threefold level that lies clear of the other bands, so no split-off energy is given.", "Spins at the valence edge: the band's two branches lie within 1 meV of each other. Near the zone-boundary point k = (0.5, 0, 0.5) they part by 2αk, with a linear coefficient α of 0.06 eV Å roughly along [2 −2 −1], under 0.05 roughly along [2 2 −3], and next to nothing at right angles to both. The spins keep mostly to one axis, roughly along [2 3 0]. Their component along it makes up 91% of their squared length, with each direction of k weighted by its splitting squared. Rashba's pattern makes up 53% of the spins' squared length, with the same weights.", "Spins at the conduction edge: the band's two branches lie within 1 meV of each other. Near Γ they part by 2αk, with a linear coefficient α of 0.06 eV Å roughly across [0 2 −1] and next to nothing along it. The spins circle round the point at right angles to k, in Rashba's pattern. Their component along any one axis makes up at most 52% of their squared length, with each direction of k weighted by its splitting squared. Rashba's pattern makes up 100% of the spins' squared length, with the same weights.", "The remaining notes are on the crystal's structure and ground state.", "Started from a learned potential's guess instead, DFT relaxes the crystal into another form, with space group Cm and 17.78 Å³ per atom, which is 5 meV per atom lower.", "The crystal lies 10 meV per atom above another structure of this formula, one built by analogy with a form of RbNH₂, in space group P2_1/m."]}, "run_times": {"this_property": ["r²SCAN+SOC single point with band energies (4 atoms, 140 k-points, with a search for the band edges over many further k-points): 14 s on 16 vCPUs (Intel Xeon)."]}}